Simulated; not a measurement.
{"material": "amorphous SiO₂/largely crystalline HfO₂ with an oxide layer of 75% P and 25% Pr", "family": "dipole layers between amorphous silica and largely crystalline hafnia", "design": {"dopant": "P", "codopant": "Pr", "share": 25}, "added_cations_1e14_per_cm2": {"P": 5.44, "Pr": 1.81}, "method": "Learned potentials made this structure. NEP89 quenched the two films, and PET-MAD relaxed them, and then, with every mass set to 25 u, melted the middle of the stack at 5000 K, held it at 3200 K for 4.5 ps, cooled it to 1400 K in 9 ps and then to 100 K, and relaxed it. r²SCAN in our DFT code at 500 eV (PAW, Γ point, dipole correction) then relaxed it for up to 12 steps, towards 0.12 eV/Å. Atoms tagged 0 stayed where the potentials put them, and those tagged 2 moved as one body. The undoped stacks' and crystalline oxides' values were calculated beforehand in our DFT code, with the same PAW files. A threshold shift is the vacuum step of a blank, which is the same stack with a layer of HfO₂, less this stack's. The learned potential is poor for open 4f shells, so it melted La in place of Pr, and only the DFT relaxation tells the two apart. There Pr is trivalent, with its 4f electrons held in the core, so their levels are left out of the gap. In trials with P alone, no chain of bonds joined the silica to the hafnia in 3 of 16 cells. The shift of such a cell is that of two separate faces with the oxide between them, and not of a bonded gate stack.", "check_against_measurements": "This method missed its check: for six elements, differences between mean shifts were 0.32 V off, where 0.25 was allowed and predicting no change gives 0.44. That supports a large change's direction, and not its size. The other quantities are unchecked. No measured shift was compared for P. No measured shift was compared for Pr.", "limits": "There is no silicon channel, gate metal or fixed charge, and the layer was put at the interface by hand. The potentials have no explicit long-range electrostatics. PET-MAD's energies favour large dipoles more than r²SCAN's do, so it probably exaggerates differences between layers. The slab's free faces can set its gap. The melt's height is fixed by an assumed volume for each oxide, which the added thickness mostly repeats.", "note": "This is one small glass. Its step scatters from glass to glass by 0.6 to 1.2 V, depending on the layer, so only the mean of many is a prediction. A state's shares are as our DFT code divides it among the atoms, and another division would give other shares.", "caution": "Some of these results are doubtful; see the notes after them.", "zero_of_the_shifts": "The blank only adds HfO₂ to HfO₂, which should shift nothing, yet its vacuum step lies 0.26 ± 0.05 V from that of the stack with no layer, for an unknown cause. So the zero of these shifts is unsure by about that much, and those from the blank were mostly more negative than the measured ones.", "threshold_shift_of_all_cells_V": {"mean": -0.481, "standard_error": 0.098, "cells": 127, "mean_from_the_stack_with_no_layer": -0.208}, "r2SCAN": {"vacuum_step_hafnia_less_silica_eV": -0.585, "slab_gap_eV": 4.299, "highest_filled_state_shares": {"Si": 0.0, "O": 0.94, "Hf": 0.06, "P": 0.0, "Pr": 0.0}, "lowest_empty_state_shares": {"Si": 0.0, "O": 0.41, "Hf": 0.59, "P": 0.0, "Pr": 0.0}, "threshold_shift_V": -1.281, "largest_force_left_eV_per_angstrom": 0.322, "dopants": {"P": {"effective_coordination_number": 3.95, "oxygen_bond_angstrom": 1.535, "share_of_its_oxygens_on_Si": 0.21, "share_of_its_oxygens_on_Hf": 0.62}, "Pr": {"effective_coordination_number": 5.59, "oxygen_bond_angstrom": 2.442, "share_of_its_oxygens_on_Si": 0.27, "share_of_its_oxygens_on_Hf": 0.36}}, "Si_O_Si_bridges": 44, "oxygens_on_one_Si": 8, "O_O_bonds": 0}, "structure_from_the_learned_potentials": {"cell_angstrom": [10.5, 10.5, 30.0], "elements": "Si O O O O Si O Si O O O O O O O O Si O O O O Si Si O Si Si Si Si O O O O O O O O O Si O O O Si Si O O O Si O Si Si Si Si O O Si O O O O O O O Si Si O O Si Si O Si O O O O O O O Hf O O O O O O Hf Hf Hf Hf Hf Hf Hf O O Hf Hf Hf Hf Hf Hf Hf Hf Hf Hf O O O O O Hf O O O Hf O O Hf O O O O O O O O O O O O O Hf O O Hf O O O O O Hf O O O O O P P O O O P P O O O O Pr O O O O O P Pr O O P O O O O", "tags": "00000110011001011111111110001000100000011011111001110100100101001111111022111212111212111222212111111221221221112122111222122212221122221112211211111111111111111111111111", "positions_angstrom": [[9.438, 1.567, 7.272], [3.667, 6.087, 7.431], [10.252, 8.343, 5.652], [7.912, 2.169, 7.425], [0.241, 3.894, 8.553], [1.088, 7.008, 11.151], [6.518, 9.369, 13.596], [0.986, 3.529, 7.18], [6.335, 0.138, 7.186], [7.849, 4.957, 13.129], [4.069, 7.893, 13.947], [3.45, 8.221, 8.955], [4.907, 9.695, 5.295], [2.082, 2.084, 9.931], [9.073, 8.654, 8.151], [0.819, 6.087, 12.501], [1.956, 4.983, 12.841], [6.056, 0.667, 11.57], [1.158, 5.836, 10.022], [9.149, 6.413, 17.852], [2.557, 7.683, 11.526], [6.375, 6.794, 10.567], [6.366, 0.467, 13.123], [0.885, 2.202, 15.62], [10.284, 5.031, 9.599], [6.342, 1.71, 7.542], [2.511, 9.424, 8.365], [1.383, 8.343, 5.855], [0.084, 9.82, 15.975], [2.467, 2.821, 7.302], [5.47, 8.047, 7.235], [5.261, 2.635, 6.725], [7.18, 2.948, 11.36], [9.355, 0.16, 6.491], [1.267, 4.969, 6.506], [10.402, 2.577, 6.416], [9.43, 6.233, 8.892], [3.481, 10.419, 5.706], [10.253, 1.352, 8.666], [1.66, 10.144, 9.51], [5.429, 6.517, 9.31], [2.72, 5.62, 6.185], [7.866, 9.791, 14.447], [7.014, 5.36, 10.728], [6.001, 1.871, 9.148], [5.32, 7.168, 11.79], [2.854, 2.521, 11.282], [7.583, 8.795, 5.906], [6.082, 9.27, 6.371], [5.952, 2.095, 10.74], [3.817, 7.234, 12.522], [9.109, 7.706, 9.484], [2.229, 6.995, 5.421], [0.091, 0.943, 11.227], [9.071, 9.065, 6.562], [2.196, 9.582, 5.136], [2.331, 1.506, 12.48], [1.453, 8.596, 7.461], [3.56, 4.339, 5.518], [7.636, 7.816, 10.246], [3.37, 10.364, 7.347], [10.328, 7.962, 10.636], [4.518, 7.212, 8.244], [3.714, 2.834, 6.205], [7.889, 0.785, 13.718], [9.417, 4.398, 10.844], [0.742, 1.22, 12.671], [7.935, 4.403, 11.637], [7.62, 9.88, 16.011], [0.858, 1.024, 9.782], [4.447, 2.64, 11.125], [3.457, 1.497, 5.275], [0.299, 9.699, 22.837], [3.803, 1.925, 23.046], [1.053, 6.132, 20.043], [4.633, 5.828, 16.41], [5.566, 9.227, 21.051], [7.302, 0.453, 24.426], [5.692, 3.185, 21.33], [7.298, 9.699, 22.839], [1.989, 3.537, 21.189], [4.117, 1.817, 19.877], [9.124, 3.096, 21.236], [5.55, 6.86, 24.857], [7.102, 4.638, 20.587], [3.801, 0.451, 24.425], [7.145, 0.825, 17.215], [10.23, 4.86, 17.315], [3.918, 3.813, 20.668], [2.05, 8.29, 23.322], [9.05, 3.043, 23.342], [9.048, 4.417, 24.811], [2.051, 1.603, 24.861], [8.873, 1.962, 19.586], [5.55, 8.29, 23.322], [0.232, 9.858, 20.711], [0.407, 0.903, 17.203], [7.518, 9.514, 20.587], [3.855, 2.221, 17.862], [3.819, 0.044, 20.866], [4.704, 6.111, 18.387], [7.299, 5.709, 24.436], [3.799, 5.71, 24.436], [7.268, 0.555, 19.159], [9.049, 6.859, 24.857], [5.548, 9.664, 24.789], [4.978, 0.314, 17.424], [2.048, 4.417, 24.81], [5.551, 3.042, 23.342], [9.193, 8.903, 14.108], [10.329, 3.626, 18.896], [2.086, 1.674, 17.857], [0.3, 5.709, 24.435], [1.352, 5.639, 16.877], [3.798, 4.45, 22.857], [0.301, 0.453, 24.425], [10.446, 0.578, 19.072], [5.135, 5.478, 20.345], [3.891, 4.123, 18.566], [0.299, 4.451, 22.855], [5.55, 4.418, 24.81], [7.3, 4.452, 22.856], [7.749, 8.39, 18.653], [0.3, 1.928, 23.046], [9.053, 9.662, 24.79], [2.049, 6.859, 24.855], [1.931, 0.337, 21.087], [3.8, 7.173, 23.04], [0.299, 7.173, 23.038], [9.05, 8.288, 23.322], [8.836, 5.584, 20.705], [6.284, 2.339, 16.187], [2.052, 3.042, 23.342], [9.051, 1.602, 24.864], [7.3, 7.172, 23.039], [7.302, 1.927, 23.047], [1.03, 8.081, 14.413], [1.53, 4.228, 14.241], [0.037, 4.567, 20.775], [5.553, 1.602, 24.864], [2.051, 9.664, 24.79], [7.425, 3.322, 19.167], [0.824, 8.496, 19.128], [3.795, 9.698, 22.837], [7.748, 7.09, 17.85], [1.741, 7.468, 19.792], [9.812, 4.083, 15.393], [8.984, 1.649, 17.299], [5.475, 3.78, 14.286], [0.157, 9.262, 14.559], [0.378, 3.263, 14.685], [10.451, 2.518, 13.365], [6.777, 6.1, 18.596], [4.924, 8.227, 17.601], [2.946, 9.471, 16.7], [2.76, 7.231, 15.869], [9.131, 8.472, 21.196], [2.974, 7.09, 18.934], [7.334, 7.116, 16.374], [3.545, 9.715, 19.094], [3.884, 2.465, 15.776], [5.221, 2.526, 15.055], [6.22, 5.99, 14.576], [8.945, 0.462, 21.0], [5.297, 1.286, 14.068], [4.102, 9.509, 17.69], [3.398, 5.694, 13.039], [2.083, 8.159, 21.137], [2.164, 3.913, 11.683], [0.593, 10.421, 13.616]]}, "structure_after_r2SCAN": {"cell_angstrom": [10.5, 10.5, 30.0], "elements": "Si O O O O Si O Si O O O O O O O O Si O O O O Si Si O Si Si Si Si O O O O O O O O O Si O O O Si Si O O O Si O Si Si Si Si O O Si O O O O O O O Si Si O O Si Si O Si O O O O O O O Hf O O O O O O Hf Hf Hf Hf Hf Hf Hf O O Hf Hf Hf Hf Hf Hf Hf Hf Hf Hf O O O O O Hf O O O Hf O O Hf O O O O O O O O O O O O O Hf O O Hf O O O O O Hf O O O O O P P O O O P P O O O O Pr O O O O O P Pr O O P O O O O", "tags": "00000110011001011111111110001000100000011011111001110100100101001111111022111212111212111222212111111221221221112122111222122212221122221112211211111111111111111111111111", "positions_angstrom": [[9.438, 1.567, 7.272], [3.667, 6.087, 7.431], [10.252, 8.343, 5.652], [7.912, 2.169, 7.425], [0.241, 3.894, 8.553], [1.183, 7.009, 11.114], [6.738, 9.475, 13.734], [0.986, 3.529, 7.18], [6.335, 0.138, 7.186], [8.015, 5.202, 12.961], [4.266, 7.77, 13.894], [3.45, 8.221, 8.955], [4.907, 9.695, 5.295], [2.15, 2.031, 9.844], [9.073, 8.654, 8.151], [0.941, 6.041, 12.429], [2.096, 4.942, 12.711], [6.233, 0.651, 11.548], [1.222, 5.872, 9.942], [9.699, 6.504, 17.362], [2.653, 7.698, 11.498], [6.462, 6.76, 10.509], [6.705, 0.53, 13.076], [1.442, 1.982, 15.354], [10.335, 5.058, 9.58], [6.342, 1.71, 7.542], [2.511, 9.424, 8.365], [1.383, 8.343, 5.855], [0.464, 9.735, 15.89], [2.467, 2.821, 7.302], [5.47, 8.047, 7.235], [5.261, 2.635, 6.725], [7.248, 2.977, 11.382], [9.355, 0.16, 6.491], [1.267, 4.969, 6.506], [10.402, 2.577, 6.416], [9.43, 6.233, 8.892], [3.481, 10.419, 5.706], [10.253, 1.352, 8.666], [1.644, 10.116, 9.503], [5.441, 6.534, 9.302], [2.72, 5.62, 6.185], [8.173, 9.886, 14.47], [7.07, 5.301, 10.562], [6.048, 1.862, 9.148], [5.472, 7.164, 11.768], [2.926, 2.481, 11.194], [7.583, 8.795, 5.906], [6.082, 9.27, 6.371], [6.045, 2.088, 10.746], [3.932, 7.185, 12.443], [9.168, 7.711, 9.485], [2.229, 6.995, 5.421], [0.138, 0.952, 11.204], [9.071, 9.065, 6.562], [2.196, 9.582, 5.136], [2.436, 1.455, 12.382], [1.453, 8.596, 7.461], [3.56, 4.339, 5.518], [7.703, 7.806, 10.246], [3.37, 10.364, 7.347], [10.401, 7.956, 10.618], [4.518, 7.212, 8.244], [3.714, 2.834, 6.205], [8.293, 0.733, 13.478], [9.5, 4.39, 10.809], [0.858, 1.143, 12.63], [8.015, 4.452, 11.564], [8.015, 10.341, 15.979], [0.88, 1.021, 9.76], [4.523, 2.594, 11.096], [3.457, 1.497, 5.275], [1.02, 9.531, 22.633], [4.525, 1.757, 22.841], [1.706, 5.992, 19.668], [5.044, 5.967, 16.247], [6.275, 9.23, 20.812], [8.024, 0.284, 24.222], [6.402, 2.987, 21.12], [8.019, 9.53, 22.635], [2.704, 3.466, 20.987], [4.728, 1.85, 19.622], [9.765, 3.014, 21.029], [6.271, 6.691, 24.653], [7.87, 4.374, 20.384], [4.523, 0.283, 24.22], [7.809, 1.33, 17.219], [10.816, 4.874, 17.255], [4.649, 3.749, 20.495], [2.772, 8.122, 23.117], [9.772, 2.875, 23.137], [9.77, 4.249, 24.606], [2.773, 1.434, 24.657], [9.72, 1.804, 19.409], [6.272, 8.121, 23.117], [0.973, 9.71, 20.532], [1.252, 0.747, 17.042], [8.228, 9.418, 20.349], [4.395, 2.395, 17.606], [4.58, 0.075, 20.698], [5.343, 6.045, 18.173], [8.021, 5.541, 24.232], [4.521, 5.542, 24.231], [7.996, 0.505, 19.012], [9.771, 6.69, 24.652], [6.27, 9.496, 24.584], [5.402, 0.543, 17.2], [2.77, 4.249, 24.606], [6.273, 2.873, 23.138], [9.408, 8.85, 14.157], [11.004, 3.56, 18.782], [2.594, 2.026, 17.694], [1.021, 5.54, 24.23], [1.919, 5.613, 16.739], [4.52, 4.281, 22.652], [1.023, 0.284, 24.22], [11.293, 0.492, 18.928], [6.009, 5.332, 20.125], [4.502, 4.221, 18.43], [1.021, 4.282, 22.651], [6.271, 4.249, 24.606], [8.022, 4.283, 22.651], [8.313, 8.326, 18.47], [1.022, 1.76, 22.842], [9.775, 9.494, 24.585], [2.77, 6.69, 24.651], [2.691, 0.175, 20.966], [4.522, 7.005, 22.836], [1.021, 7.004, 22.834], [9.772, 8.12, 23.118], [9.517, 5.452, 20.37], [6.655, 2.687, 16.141], [2.774, 2.873, 23.137], [9.773, 1.433, 24.659], [8.021, 7.004, 22.834], [8.024, 1.759, 22.843], [1.296, 7.967, 14.343], [1.813, 4.138, 14.104], [0.755, 4.471, 20.589], [6.275, 1.434, 24.66], [2.773, 9.496, 24.586], [8.133, 3.101, 18.813], [1.513, 8.39, 18.865], [4.517, 9.53, 22.632], [8.301, 7.167, 17.473], [2.391, 7.351, 19.551], [10.291, 3.892, 15.498], [9.777, 1.595, 17.201], [5.898, 4.06, 14.139], [0.418, 9.148, 14.496], [0.77, 3.115, 14.634], [10.623, 2.444, 13.367], [7.369, 6.066, 18.067], [5.16, 8.491, 16.976], [3.137, 9.903, 16.714], [3.105, 7.426, 15.931], [9.847, 8.348, 20.979], [3.678, 7.077, 18.745], [7.818, 7.456, 16.046], [4.242, 9.721, 18.944], [4.286, 2.711, 15.555], [5.668, 2.82, 14.922], [6.468, 6.36, 14.379], [9.73, 0.331, 20.816], [5.807, 1.549, 13.991], [4.519, 9.772, 17.447], [3.549, 5.626, 12.798], [2.674, 7.962, 20.933], [2.208, 3.875, 11.531], [0.796, 10.276, 13.478]]}, "notes_on_the_results": {"known_limit": "Where our DFT code holds a lanthanide's 4f shell in the core, it uses pslibrary's PAW files with an added f projector. That projector was set by agreement with VASP, so a repeat in VASP isn't wholly independent. "}, "run_times": ["melt and quench of 2 cells with the learned potential PET-MAD, 64 runs (170 atoms): 2,153 to 7,219 s each on 4 vCPUs (AMD EPYC, Intel Xeon).", "r²SCAN relaxation in our DFT code, 128 runs (170 atoms): 154 to 1,458 s each on 16 vCPUs (AMD EPYC, Intel Xeon).", "HSE06 single point in our DFT code, 4 runs (170 atoms): 589 to 889 s each on 16 vCPUs (AMD EPYC, Intel Xeon)."]}